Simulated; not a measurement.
{"formula": "BaMnB2O5", "space_group": "P2_1/c", "property": "infrared spectrum", "method": {"name": "r²SCAN+U (U = 1.7 eV on Mn), from the harmonic vibrations at Γ and the Born charges, with those charges from Berry phases, and with the electronic permittivity in HSE06", "program": "dft", "known_error": "In our tests of r²SCAN on 200 measured infrared and Raman lines of 41 crystals, half of the frequencies were within 1.6% and nine in ten within 7%, soft ones worst, but no intensity was compared with a measurement; none of those tests was on a magnet."}, "notes": ["In our tests HSE06's electronic permittivity was 5% below the measured one in MnO, and 7 to 25% below PBEsol+U's in four oxides.", "By symmetry, the optical modes are 27Ag + 27Bg, seen in Raman spectra alone; and 26Au + 25Bu, seen in infrared spectra alone.", "Only a few kinds of bond are examined in naming a mode's motion, so it may also stretch others.", "The lines are at their harmonic, transverse frequencies. Stability away from Γ wasn't calculated. Intensities are areas, averaged over directions and for a mole of the formula as it's written. A relative one has the largest as 100, and is null where symmetry forbids the line. Brackets give the direction of the field that is absorbed. Only the main shares of the kinetic energy are given.", "The remaining notes are on the crystal's structure and ground state.", "In our tests on oxides of divalent Mn or Ni, the gap in r²SCAN with a U was mostly too narrow, by up to 1.8 eV.", "r²SCAN+U can choose the wrong magnetic order, or give one to a crystal that really has none."], "structure": {"cell": {"a": 8.294, "b": 8.668, "c": 6.524, "beta": 92.74}, "sites": [["Ba", "4e", 0.1493, 0.0804, 0.224], ["Mn", "4e", 0.4681, 0.6882, 0.4702], ["B", "4e", 0.1792, 0.7171, 0.146], ["B", "4e", 0.2955, 0.0509, 0.6985], ["O", "4e", 0.0455, 0.7019, 0.594], ["O", "4e", 0.1737, 0.5538, 0.1233], ["O", "4e", 0.3232, 0.7183, 0.7188], ["O", "4e", 0.3305, 0.1693, 0.5724], ["O", "4e", 0.3608, 0.0299, 0.8906]], "relaxed_in": "r²SCAN+U (U = 1.7 eV on Mn)", "starting_structure": "a calculated one from the Materials Cloud three-dimensional crystals database, as copied in the data set Massive Atomic Diversity"}, "values": {"infrared_active_lines": 51, "strongest_line_cm-1": 1113, "its_intensity_km_per_mol": 1530, "total_intensity_km_per_mol": 6690, "highest_polar_longitudinal_frequency_cm-1": 1470, "lines": [{"frequency_cm-1": 76, "symmetry": "Ag", "relative_intensity": null, "raman_active": true, "kinetic_energy": "Ba 75%, O 17%"}, {"frequency_cm-1": 82, "symmetry": "Bg", "relative_intensity": null, "raman_active": true, "kinetic_energy": "Ba 82%"}, {"frequency_cm-1": 84, "symmetry": "Au (∥ b)", "relative_intensity": 0, "raman_active": false, "kinetic_energy": "Ba 82%"}, {"frequency_cm-1": 85, "symmetry": "Ag", "relative_intensity": null, "raman_active": true, "kinetic_energy": "Ba 85%"}, {"frequency_cm-1": 93, "symmetry": "Au (∥ b)", "relative_intensity": 0, "raman_active": false, "kinetic_energy": "Ba 93%"}, {"frequency_cm-1": 93, "symmetry": "Bg", "relative_intensity": null, "raman_active": true, "kinetic_energy": "Ba 88%"}, {"frequency_cm-1": 95, "symmetry": "Ag", "relative_intensity": null, "raman_active": true, "kinetic_energy": "Mn 38%, Ba 36%, O 22%"}, {"frequency_cm-1": 103, "symmetry": "Bg", "relative_intensity": null, "raman_active": true, "kinetic_energy": "Ba 74%, O 17%"}, {"frequency_cm-1": 105, "symmetry": "Au (∥ b)", "relative_intensity": 1, "raman_active": false, "kinetic_energy": "Ba 50%, Mn 31%, O 17%"}, {"frequency_cm-1": 106, "symmetry": "Bu (⊥ b)", "relative_intensity": 0, "raman_active": false, "kinetic_energy": "Ba 73%, O 18%"}, {"frequency_cm-1": 107, "symmetry": "Bu (⊥ b)", "relative_intensity": 0, "raman_active": false, "kinetic_energy": "Ba 46%, Mn 38%"}, {"frequency_cm-1": 118, "symmetry": "Ag", "relative_intensity": null, "raman_active": true, "kinetic_energy": "Ba 54%, Mn 36%"}, {"frequency_cm-1": 123, "symmetry": "Bu (⊥ b)", "relative_intensity": 1, "raman_active": false, "kinetic_energy": "Mn 47%, O 40%"}, {"frequency_cm-1": 132, "symmetry": "Bu (⊥ b)", "relative_intensity": 4, "raman_active": false, "kinetic_energy": "O 43%, Ba 31%, Mn 21%"}, {"frequency_cm-1": 132, "symmetry": "Au (∥ b)", "relative_intensity": 0, "raman_active": false, "kinetic_energy": "Mn 53%, O 41%"}, {"frequency_cm-1": 139, "symmetry": "Ag", "relative_intensity": null, "raman_active": true, "kinetic_energy": "O 56%, Mn 23%"}, {"frequency_cm-1": 141, "symmetry": "Bg", "relative_intensity": null, "raman_active": true, "kinetic_energy": "O 55%, Mn 19%, Ba 17%"}, {"frequency_cm-1": 153, "symmetry": "Au (∥ b)", "relative_intensity": 0, "raman_active": false, "kinetic_energy": "Mn 47%, O 44%"}, {"frequency_cm-1": 153, "symmetry": "Ag", "relative_intensity": null, "raman_active": true, "kinetic_energy": "O 69%"}, {"frequency_cm-1": 157, "symmetry": "Bg", "relative_intensity": null, "raman_active": true, "kinetic_energy": "Mn 44%, O 31%, Ba 19%"}, {"frequency_cm-1": 157, "symmetry": "Ag", "relative_intensity": null, "raman_active": true, "kinetic_energy": "O 66%, Mn 15%"}, {"frequency_cm-1": 159, "symmetry": "Bu (⊥ b)", "relative_intensity": 2, "raman_active": false, "kinetic_energy": "O 60%, Ba 24%"}, {"frequency_cm-1": 167, "symmetry": "Bu (⊥ b)", "relative_intensity": 9, "raman_active": false, "kinetic_energy": "O 68%"}, {"frequency_cm-1": 167, "symmetry": "Au (∥ b)", "relative_intensity": 2, "raman_active": false, "kinetic_energy": "O 76%"}, {"frequency_cm-1": 169, "symmetry": "Bg", "relative_intensity": null, "raman_active": true, "kinetic_energy": "Mn 61%, O 31%"}, {"frequency_cm-1": 173, "symmetry": "Bg", "relative_intensity": null, "raman_active": true, "kinetic_energy": "O 62%, Mn 17%", "motion": "shifts B₂O₅ groups"}, {"frequency_cm-1": 175, "symmetry": "Au (∥ b)", "relative_intensity": 0, "raman_active": false, "kinetic_energy": "O 81%", "motion": "bends B₂O₅ groups"}, {"frequency_cm-1": 182, "symmetry": "Ag", "relative_intensity": null, "raman_active": true, "kinetic_energy": "O 77%"}, {"frequency_cm-1": 183, "symmetry": "Ag", "relative_intensity": null, "raman_active": true, "kinetic_energy": "Mn 52%, O 43%"}, {"frequency_cm-1": 184, "symmetry": "Bu (⊥ b)", "relative_intensity": 2, "raman_active": false, "kinetic_energy": "O 78%"}, {"frequency_cm-1": 188, "symmetry": "Bg", "relative_intensity": null, "raman_active": true, "kinetic_energy": "O 67%, Mn 23%"}, {"frequency_cm-1": 199, "symmetry": "Ag", "relative_intensity": null, "raman_active": true, "kinetic_energy": "O 79%"}, {"frequency_cm-1": 203, "symmetry": "Au (∥ b)", "relative_intensity": 6, "raman_active": false, "kinetic_energy": "O 76%", "motion": "shifts B₂O₅ groups"}, {"frequency_cm-1": 207, "symmetry": "Bg", "relative_intensity": null, "raman_active": true, "kinetic_energy": "O 85%", "motion": "turns B₂O₅ groups"}, {"frequency_cm-1": 214, "symmetry": "Bu (⊥ b)", "relative_intensity": 3, "raman_active": false, "kinetic_energy": "O 88%", "motion": "bends B₂O₅ groups"}, {"frequency_cm-1": 216, "symmetry": "Bg", "relative_intensity": null, "raman_active": true, "kinetic_energy": "O 72%, Mn 19%"}, {"frequency_cm-1": 217, "symmetry": "Bu (⊥ b)", "relative_intensity": 6, "raman_active": false, "kinetic_energy": "O 68%, Mn 15%"}, {"frequency_cm-1": 219, "symmetry": "Au (∥ b)", "relative_intensity": 4, "raman_active": false, "kinetic_energy": "O 83%", "motion": "turns B₂O₅ groups"}, {"frequency_cm-1": 225, "symmetry": "Au (∥ b)", "relative_intensity": 5, "raman_active": false, "kinetic_energy": "O 77%"}, {"frequency_cm-1": 228, "symmetry": "Ag", "relative_intensity": null, "raman_active": true, "kinetic_energy": "O 71%, Mn 19%"}, {"frequency_cm-1": 228, "symmetry": "Bg", "relative_intensity": null, "raman_active": true, "kinetic_energy": "O 69%, Mn 21%"}, {"frequency_cm-1": 254, "symmetry": "Ag", "relative_intensity": null, "raman_active": true, "kinetic_energy": "O 63%, Mn 22%, B 15%", "motion": "shifts B₂O₅ groups"}, {"frequency_cm-1": 264, "symmetry": "Bg", "relative_intensity": null, "raman_active": true, "kinetic_energy": "O 71%, Mn 21%"}, {"frequency_cm-1": 269, "symmetry": "Bu (⊥ b)", "relative_intensity": 6, "raman_active": false, "kinetic_energy": "O 76%, Mn 15%", "motion": "turns B₂O₅ groups"}, {"frequency_cm-1": 272, "symmetry": "Au (∥ b)", "relative_intensity": 0, "raman_active": false, "kinetic_energy": "O 52%, Mn 42%"}, {"frequency_cm-1": 274, "symmetry": "Au (∥ b)", "relative_intensity": 2, "raman_active": false, "kinetic_energy": "O 49%, Mn 45%"}, {"frequency_cm-1": 284, "symmetry": "Ag", "relative_intensity": null, "raman_active": true, "kinetic_energy": "O 62%, Mn 28%"}, {"frequency_cm-1": 291, "symmetry": "Bg", "relative_intensity": null, "raman_active": true, "kinetic_energy": "O 63%, Mn 32%"}, {"frequency_cm-1": 297, "symmetry": "Bu (⊥ b)", "relative_intensity": 9, "raman_active": false, "kinetic_energy": "O 49%, Mn 39%"}, {"frequency_cm-1": 304, "symmetry": "Bg", "relative_intensity": null, "raman_active": true, "kinetic_energy": "O 77%, Mn 17%", "motion": "stretches Mn–O"}, {"frequency_cm-1": 307, "symmetry": "Au (∥ b)", "relative_intensity": 5, "raman_active": false, "kinetic_energy": "O 82%", "motion": "stretches Mn–O"}, {"frequency_cm-1": 330, "symmetry": "Ag", "relative_intensity": null, "raman_active": true, "kinetic_energy": "O 86%"}, {"frequency_cm-1": 342, "symmetry": "Bu (⊥ b)", "relative_intensity": 5, "raman_active": false, "kinetic_energy": "O 75%, Mn 17%", "motion": "stretches Mn–O"}, {"frequency_cm-1": 367, "symmetry": "Bu (⊥ b)", "relative_intensity": 6, "raman_active": false, "kinetic_energy": "O 75%, Mn 19%", "motion": "stretches Mn–O"}, {"frequency_cm-1": 374, "symmetry": "Ag", "relative_intensity": null, "raman_active": true, "kinetic_energy": "O 78%, Mn 16%", "motion": "stretches Mn–O"}, {"frequency_cm-1": 410, "symmetry": "Bg", "relative_intensity": null, "raman_active": true, "kinetic_energy": "O 82%", "motion": "bends B₂O₅ groups"}, {"frequency_cm-1": 417, "symmetry": "Au (∥ b)", "relative_intensity": 0, "raman_active": false, "kinetic_energy": "O 86%", "motion": "bends B₂O₅ groups"}, {"frequency_cm-1": 458, "symmetry": "Au (∥ b)", "relative_intensity": 0, "raman_active": false, "kinetic_energy": "O 88%", "motion": "bends B₂O₅ groups"}, {"frequency_cm-1": 463, "symmetry": "Ag", "relative_intensity": null, "raman_active": true, "kinetic_energy": "O 88%", "motion": "bends B₂O₅ groups"}, {"frequency_cm-1": 474, "symmetry": "Bg", "relative_intensity": null, "raman_active": true, "kinetic_energy": "O 87%", "motion": "bends B₂O₅ groups"}, {"frequency_cm-1": 485, "symmetry": "Bu (⊥ b)", "relative_intensity": 0, "raman_active": false, "kinetic_energy": "O 87%", "motion": "bends B₂O₅ groups"}, {"frequency_cm-1": 496, "symmetry": "Bu (⊥ b)", "relative_intensity": 1, "raman_active": false, "kinetic_energy": "O 88%", "motion": "bends B₂O₅ groups"}, {"frequency_cm-1": 499, "symmetry": "Ag", "relative_intensity": null, "raman_active": true, "kinetic_energy": "O 87%", "motion": "bends B₂O₅ groups"}, {"frequency_cm-1": 511, "symmetry": "Au (∥ b)", "relative_intensity": 2, "raman_active": false, "kinetic_energy": "O 87%", "motion": "bends B₂O₅ groups"}, {"frequency_cm-1": 518, "symmetry": "Bg", "relative_intensity": null, "raman_active": true, "kinetic_energy": "O 87%", "motion": "bends B₂O₅ groups"}, {"frequency_cm-1": 612, "symmetry": "Bg", "relative_intensity": null, "raman_active": true, "kinetic_energy": "O 82%, B 17%", "motion": "bends B₂O₅ groups"}, {"frequency_cm-1": 613, "symmetry": "Bu (⊥ b)", "relative_intensity": 0, "raman_active": false, "kinetic_energy": "O 80%, B 20%", "motion": "bends B₂O₅ groups"}, {"frequency_cm-1": 614, "symmetry": "Au (∥ b)", "relative_intensity": 9, "raman_active": false, "kinetic_energy": "O 82%, B 17%", "motion": "bends B₂O₅ groups"}, {"frequency_cm-1": 617, "symmetry": "Ag", "relative_intensity": null, "raman_active": true, "kinetic_energy": "O 81%, B 18%", "motion": "bends B₂O₅ groups"}, {"frequency_cm-1": 624, "symmetry": "Bu (⊥ b)", "relative_intensity": 2, "raman_active": false, "kinetic_energy": "O 83%, B 16%", "motion": "bends B₂O₅ groups"}, {"frequency_cm-1": 624, "symmetry": "Ag", "relative_intensity": null, "raman_active": true, "kinetic_energy": "O 80%, B 20%", "motion": "bends B₂O₅ groups"}, {"frequency_cm-1": 630, "symmetry": "Bg", "relative_intensity": null, "raman_active": true, "kinetic_energy": "O 79%, B 21%", "motion": "bends B₂O₅ groups"}, {"frequency_cm-1": 631, "symmetry": "Au (∥ b)", "relative_intensity": 0, "raman_active": false, "kinetic_energy": "O 77%, B 23%", "motion": "bends B₂O₅ groups"}, {"frequency_cm-1": 704, "symmetry": "Ag", "relative_intensity": null, "raman_active": true, "kinetic_energy": "B 74%, O 26%", "motion": "bends B₂O₅ groups"}, {"frequency_cm-1": 704, "symmetry": "Bu (⊥ b)", "relative_intensity": 13, "raman_active": false, "kinetic_energy": "B 74%, O 26%", "motion": "bends B₂O₅ groups"}, {"frequency_cm-1": 734, "symmetry": "Au (∥ b)", "relative_intensity": 1, "raman_active": false, "kinetic_energy": "B 70%, O 30%", "motion": "bends B₂O₅ groups"}, {"frequency_cm-1": 734, "symmetry": "Bu (⊥ b)", "relative_intensity": 4, "raman_active": false, "kinetic_energy": "B 70%, O 30%", "motion": "bends B₂O₅ groups"}, {"frequency_cm-1": 736, "symmetry": "Ag", "relative_intensity": null, "raman_active": true, "kinetic_energy": "B 71%, O 29%", "motion": "bends B₂O₅ groups"}, {"frequency_cm-1": 737, "symmetry": "Bg", "relative_intensity": null, "raman_active": true, "kinetic_energy": "B 71%, O 29%", "motion": "bends B₂O₅ groups"}, {"frequency_cm-1": 742, "symmetry": "Bg", "relative_intensity": null, "raman_active": true, "kinetic_energy": "B 71%, O 29%", "motion": "bends B₂O₅ groups"}, {"frequency_cm-1": 743, "symmetry": "Au (∥ b)", "relative_intensity": 0, "raman_active": false, "kinetic_energy": "B 70%, O 30%", "motion": "bends B₂O₅ groups"}, {"frequency_cm-1": 818, "symmetry": "Au (∥ b)", "relative_intensity": 0, "raman_active": false, "kinetic_energy": "O 84%, B 16%", "motion": "stretches B–O symmetrically"}, {"frequency_cm-1": 823, "symmetry": "Bu (⊥ b)", "relative_intensity": 0, "raman_active": false, "kinetic_energy": "O 83%, B 16%", "motion": "stretches B–O symmetrically"}, {"frequency_cm-1": 823, "symmetry": "Ag", "relative_intensity": null, "raman_active": true, "kinetic_energy": "O 84%, B 16%", "motion": "stretches B–O symmetrically"}, {"frequency_cm-1": 826, "symmetry": "Bg", "relative_intensity": null, "raman_active": true, "kinetic_energy": "O 85%, B 15%", "motion": "stretches B–O symmetrically"}, {"frequency_cm-1": 983, "symmetry": "Au (∥ b)", "relative_intensity": 0, "raman_active": false, "kinetic_energy": "O 98%", "motion": "stretches B–O"}, {"frequency_cm-1": 985, "symmetry": "Bu (⊥ b)", "relative_intensity": 0, "raman_active": false, "kinetic_energy": "O 98%", "motion": "stretches B–O"}, {"frequency_cm-1": 985, "symmetry": "Bg", "relative_intensity": null, "raman_active": true, "kinetic_energy": "O 98%", "motion": "stretches B–O"}, {"frequency_cm-1": 987, "symmetry": "Ag", "relative_intensity": null, "raman_active": true, "kinetic_energy": "O 98%", "motion": "stretches B–O"}, {"frequency_cm-1": 1113, "symmetry": "Au (∥ b)", "relative_intensity": 100, "raman_active": false, "kinetic_energy": "B 63%, O 37%", "motion": "stretches B–O"}, {"frequency_cm-1": 1116, "symmetry": "Ag", "relative_intensity": null, "raman_active": true, "kinetic_energy": "B 63%, O 37%", "motion": "stretches B–O"}, {"frequency_cm-1": 1130, "symmetry": "Bg", "relative_intensity": null, "raman_active": true, "kinetic_energy": "B 63%, O 36%", "motion": "stretches B–O"}, {"frequency_cm-1": 1152, "symmetry": "Bu (⊥ b)", "relative_intensity": 7, "raman_active": false, "kinetic_energy": "B 63%, O 37%", "motion": "stretches B–O"}, {"frequency_cm-1": 1226, "symmetry": "Bu (⊥ b)", "relative_intensity": 58, "raman_active": false, "kinetic_energy": "B 70%, O 30%", "motion": "stretches B–O"}, {"frequency_cm-1": 1231, "symmetry": "Au (∥ b)", "relative_intensity": 0, "raman_active": false, "kinetic_energy": "B 71%, O 29%", "motion": "stretches B–O symmetrically"}, {"frequency_cm-1": 1243, "symmetry": "Bg", "relative_intensity": null, "raman_active": true, "kinetic_energy": "B 72%, O 28%", "motion": "stretches B–O"}, {"frequency_cm-1": 1261, "symmetry": "Ag", "relative_intensity": null, "raman_active": true, "kinetic_energy": "B 69%, O 31%", "motion": "stretches B–O symmetrically"}, {"frequency_cm-1": 1346, "symmetry": "Au (∥ b)", "relative_intensity": 21, "raman_active": false, "kinetic_energy": "B 73%, O 27%", "motion": "stretches B–O antisymmetrically"}, {"frequency_cm-1": 1355, "symmetry": "Bu (⊥ b)", "relative_intensity": 44, "raman_active": false, "kinetic_energy": "B 74%, O 26%", "motion": "stretches B–O antisymmetrically"}, {"frequency_cm-1": 1357, "symmetry": "Ag", "relative_intensity": null, "raman_active": true, "kinetic_energy": "B 73%, O 27%", "motion": "stretches B–O antisymmetrically"}, {"frequency_cm-1": 1360, "symmetry": "Bg", "relative_intensity": null, "raman_active": true, "kinetic_energy": "B 72%, O 28%", "motion": "stretches B–O antisymmetrically"}, {"frequency_cm-1": 1371, "symmetry": "Au (∥ b)", "relative_intensity": 13, "raman_active": false, "kinetic_energy": "B 75%, O 25%", "motion": "stretches B–O antisymmetrically"}, {"frequency_cm-1": 1391, "symmetry": "Bu (⊥ b)", "relative_intensity": 76, "raman_active": false, "kinetic_energy": "B 74%, O 26%", "motion": "stretches B–O antisymmetrically"}, {"frequency_cm-1": 1397, "symmetry": "Ag", "relative_intensity": null, "raman_active": true, "kinetic_energy": "B 74%, O 26%", "motion": "stretches B–O antisymmetrically"}, {"frequency_cm-1": 1414, "symmetry": "Bg", "relative_intensity": null, "raman_active": true, "kinetic_energy": "B 73%, O 27%", "motion": "stretches B–O antisymmetrically"}]}, "ground_state": {"method": "r²SCAN+U", "program": "dft", "energy_above_hull_meV_per_atom": 0, "magnetic_order": "antiferromagnetic"}, "notes_on_the_results": {"notes": ["The Born charges, as means over directions and each element's atoms, are 2.69 for Ba, 2.19 for Mn, 2.09 for B and −1.81 for O. A line's dipole needn't follow from the mean Born charges, since their principal values run from 0.54 to 3.09 for B and from −2.86 to −0.97 for O."]}, "run_times": {"this_property": ["r²SCAN+U finite-difference Γ-point phonons with their ground state (36 atoms, 24 k-points, spin-polarised): 80 min on 16 vCPUs (AMD EPYC).", "r²SCAN+U single point with Berry-phase polarisation, 55 runs (36 atoms, 36 k-points, spin-polarised): 1.9 to 3.8 min each on 16 vCPUs (AMD EPYC), summing to 2.5 h.", "HSE06 single point (36 atoms, 8 k-points, spin-polarised): 78 s on 16 vCPUs (AMD EPYC).", "HSE06 DFPT permittivity and Born charges with their ground state (36 atoms, 8 k-points, spin-polarised): 19 min on 32 vCPUs (AMD EPYC).", "Together these used 72 vCPU-hours."]}}